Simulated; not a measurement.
{"formula": "Cd3Se2S", "space_group": "Cc", "property": "Bader charges", "method": {"name": "r²SCAN+rVV10, with Bader's analysis of the density", "program": "our DFT code", "known_error": "In our tests on over 100 crystals, our DFT code's and VASP's mean charges of an element differed by 0.01 e in the median, and by about 0.3 e at most, in perchlorates, where our DFT code's match a calculation with all the electrons."}, "notes": ["A Bader charge is not an oxidation state: in a salt it's usually smaller, and in an alloy it also counts how the atoms share the space.", "Our own script averages the atoms' charges, and gives any maximum of the density on a bond between two like atoms of a non-metal or metalloid to those atoms.", "The remaining notes are on the crystal's structure and ground state.", "The gap in r²SCAN+rVV10 is typically 20 to 30% too narrow, by our tests."], "structure": {"cell": {"a": 7.366, "b": 12.766, "c": 7.362, "beta": 109.42}, "sites": [["Cd", "4a", 0, 0.0779, 0], ["Cd", "4a", 0.0025, 0.2439, 0.5121], ["Cd", "4a", 0.0154, 0.4163, 0.0131], ["Se", "4a", 0.3802, 0.084, 0.1332], ["Se", "4a", 0.3814, 0.2524, 0.6327], ["S", "4a", 0.3809, 0.4185, 0.1338]], "relaxed_in": "r²SCAN+rVV10", "starting_structure": "a calculated one from the Alexandria database"}, "values": {"mean_charges_e": {"Cd": 0.85, "Se": -0.82, "S": -0.93}, "mean_basin_volumes_Å3": {"Cd": 21.6, "Se": 34.2, "S": 30.0}}, "ground_state": {"method": "r²SCAN+rVV10", "program": "our DFT code", "energy_above_hull_meV_per_atom": 3, "magnetic_order": "none"}, "run_times": {"this_property": ["Our DFT code, r²SCAN+rVV10 single point with Bader charges (12 atoms, 5×5×5 k-mesh): 15 s on 16 vCPUs (AMD EPYC)."]}}